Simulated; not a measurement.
{"formula": "HgGeTeO6", "space_group": "P312", "property": "refractive index and optical absorption", "method": {"name": "r²SCAN by independent particles, moved to HSE06's gap, without excitons, local fields, phonons or spin–orbit coupling", "program": "dft", "known_error": "In our tests on 54 crystals with direct gaps over 1.2 eV, it missed the refractive index measured below the gap by 3% on average, while Abbe numbers were about a quarter too high, and absorption near the edge was often only half the measured."}, "notes": ["If p, d or f levels of Hg and Te form a band edge, spin–orbit coupling mixes them, which can brighten a weak or forbidden transition, though not one that parity forbids, and can shrink the spread between polarisations.", "The onsets share the error of HSE06's gap. In our tests on 31 oxides and halides of Zn, Cd, Ga, In, Ge, Sn or Sb, HSE06's gap was nearly always narrower than the measured one, by 0.55 eV on average.", "The remaining notes are on the crystal's structure and ground state.", "The gap in r²SCAN is typically 20 to 30% too narrow, by our tests."], "caution": "Some of these results are doubtful; see the notes after them.", "structure": {"cell": {"a": 5.08, "c": 4.992}, "sites": [["Hg", "1a", 0, 0, 0], ["Ge", "1d", "1/3", "2/3", 0.5], ["Te", "1f", "2/3", "1/3", 0.5], ["O", "6l", 0.0046, 0.3776, 0.712]], "relaxed_in": "r²SCAN", "starting_structure": "a calculated one, made by putting other elements into a structure from the Materials Project or the Crystallography Open Database and relaxing it with the learned potential PET-OMat"}, "values": {"refractive_index_at_long_wavelengths": 2.0, "electronic_permittivity": 4.01, "refractive_index_at_589_nm": 2.06, "refractive_index_at_589_nm_by_polarisation": {"across c": 2.06, "along c": 2.05}, "birefringence_at_long_wavelengths": 0.02, "birefringence_at_589_nm": 0.014, "abbe_number": null, "onset_of_direct_absorption_at_1_per_μm_eV": 3.45, "onset_above_band_gap_eV": 1.1, "onset_of_direct_absorption_at_10_per_μm_eV": 4.33, "direct_absorption_at_589_nm_per_μm": 0, "efficiency_of_an_ideal_solar_cell_0.5_μm_thick_by_direct_absorption_percent": 1.2}, "ground_state": {"method": "r²SCAN", "program": "dft", "energy_above_hull_meV_per_atom": 0, "magnetic_order": "none"}, "notes_on_the_results": {"notes": ["Every transition is moved up by 1.12 eV, which makes the least direct gap 3.19 eV, as in HSE06. The band gap in HSE06 is 2.35 eV, and without phonons nothing is absorbed between the two.", "The transition across r²SCAN's least direct gap, at Γ, is forbidden or nearly so: its Kane energy 2|p|²/m is under 0.01 eV. The first transition at that point whose mean Kane energy is 1 eV or more lies 0.27 eV higher.", "Some polarisation reaches 1 per μm at 3.33 eV, and at 3.60 eV all of them do, a spread of 0.27 eV. By axis, it is first reached at 3.60 eV across c and 3.33 eV along c.", "Up to 10 eV, the mean ε₂, smoothed by 0.1 eV, has peaks of 3.0 at 5.6 eV, 3.2 at 6.1 eV, 3.1 at 7.0 eV and 3.2 at 9.5 eV.", "The mean index rises by 0.0440 from 656 to 486 nm, for an Abbe number of 24.0, which doesn't count, since with phonons the crystal would absorb some of that light across its indirect gap.", "Sunlight (AM1.5G) offers 8.2 mA/cm² above the band gap of 2.35 eV, of which a film 500 nm thick on a mirror, with no reflection at its front, absorbs 0.6 by direct transitions. With only the radiative loss of a perfect absorber with that gap, a film's efficiency would be 1.2%. With so indirect a gap a real film also absorbs with a phonon's help, as silicon does, and could be far more efficient.", "Spin–orbit coupling, which is left out, narrows the least direct gap by 0.06 eV, and may move the onsets by as much."]}, "run_times": {"this_property": ["HSE06 single point with band energies (9 atoms, 150 k-points, bands at 4 k-points): 18 s on 16 vCPUs (AMD EPYC 9R45).", "r²SCAN single point with independent-particle optics (9 atoms, 150 k-points, 69 bands, k·p interpolation between the k-points): 28 s on 4 vCPUs (AMD EPYC).", "r²SCAN single point with independent-particle optics (9 atoms, 150 k-points, 1 k-point for the optics, 14 empty bands): 10 s on 4 vCPUs (AMD EPYC).", "Together these used 7.3 vCPU-minutes."]}}